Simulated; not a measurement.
{"material": "P6₃/mmc V₂AlC(0001) on Pm-3m Ti₃InN(111)", "family": "joints between two conductors", "design": {"substrate": "Ti3InN", "film": "V2AlC", "fit": 1}, "method": "One abrupt interface between two stoichiometric slabs in vacuum, at 0 K, with the film strained to the substrate. Indices are on the axes of each space group's standard setting. Each crystal was relaxed beforehand in r²SCAN+rVV10 in VASP. The learned potential PET-MAD ranked its faces and endings, and with D3 chose the arrangement, and but for magnetic metals and some other magnets set the film's thinning and inner displacements and each slab's far face, which DFT holds as they are. r²SCAN+rVV10 in our DFT code (PAW, 480 eV, dipole correction) relaxed up to 6 Å on each side of the interface, and the same atoms of each slab alone, for up to three pairs of endings. The values are those of the pair with the highest work of separation less the cost of its two cuts, which is the potential's less what the bare slabs gain in DFT.", "check_against_measurements": {"summary": "The works were compared with published values for 30 pairs. The 6 pairs of solid elements, whose values rest on estimated surface energies, were 0.27 J/m² off (root mean square), but the 24 of a metal on a carbide, nitride or boride, mostly measured as liquid drops and then raised by 28% (the median by which the solid metals' calculated surface energies exceed their liquids' measured surface tensions), were 1.3 J/m² too high on average, and their differences hardly beat predicting none (1.15 against 1.26 J/m²). The work functions of 41 faces, nearly all of elements, were 0.31 eV off, and 0.11 eV too low on average. Works between other compounds, and the distance, are unchecked. About a fifth of the library was added after this comparison: most of its magnets, ordered alloys and semimetals, every crystal of over 24 atoms, and those with Pr, Nd or a noble gas.", "properties": {"work of separation": {"bar": "missed, with an error in a change of 1.18 J/m², against a bar of 0.45 and 1.44 for predicting no change", "least_change_taken_as_resolved": "1.45 J/m²"}, "contact potential": {"bar": "missed, with an error in a change of 0.41 eV, against a bar of 0.30 and 0.82 for predicting no change", "least_change_taken_as_resolved": "0.45 eV"}}}, "warnings": ["Nothing tests how far the two crystals would react in time, or whether this interface could be grown. Other faces, endings or oxygen contents can give very different values."], "substrate": {"formula": "Ti3InN", "space_group": "Pm-3m", "lattice_lengths_A": [4.179, 4.179, 4.179], "face": "(111)", "cells_in_the_ending": 1, "outer_planes_before_relaxing": "Ti₃In, N at 1.2 Å, Ti₃In at 2.4 Å", "on_the_relaxed_bare_face": "each element's outermost atom lies at a depth of 0.0 Å for In, 0.4 Å for Ti and 1.6 Å for N", "bare_work_function_eV": 4.6}, "film": {"formula": "V2AlC", "space_group": "P6_3/mmc", "lattice_lengths_A": [2.88, 2.88, 13.097], "face": "(0001)", "cells_in_the_ending": 1, "outer_planes_before_relaxing": "V, C at 1.1 Å, V at 2.3 Å", "on_the_relaxed_bare_face": "each element's outermost atom lies at a depth of 0.0 Å for V, 1.0 Å for C and 4.3 Å for Al", "note": "The lattice lengths are the unstrained crystal's, and the bare levels the strained film's.", "bare_work_function_eV": 4.83}, "fit": "4 cells of V₂AlC(0001) on 1 of Ti₃InN(111), with [1-210] along [10-1], in 30.2 Å² and 57 atoms; the film is strained by +2.6% and +2.6% in the plane and −1.7% along its normal", "values": {"work_of_separation_J_per_m2": 5.06, "shortest_distance_across_A": 2.79, "contact_potential_eV": 0.22}, "standard_errors": {}, "definitions": {"work_of_separation_J_per_m2": "The energy to part the interface into two relaxed slabs, with the film still strained.", "shortest_distance_across_A": "The shortest distance between an atom of the substrate and one of the film.", "contact_potential_eV": "The film's work function less the substrate's, on the bare faces that join."}, "search": ["the learned potential PET-MAD, with D3's dispersion, relaxed 64 placings of 4 pairs of endings, and has a work of separation of 5.47 J/m² for this one", "Ti₃InN ends, before relaxing and in one cell of its face, in Ti₃In, N at 1.2 Å, Ti₃In at 2.4 Å", "V₂AlC ends, before relaxing and in one cell of its face, in V, C at 1.1 Å, V at 2.3 Å"], "other_endings": ["in the same DFT with Ti₃InN ending in N, Ti₃In at 1.2 Å, N at 2.4 Å, which ranks 0.20 J/m² behind: contact potential −0.03 eV and work of separation 4.84 J/m², with a bare work function of 4.85 eV for Ti₃InN and V–N nearest across (its joined cell's furthest atom, of N, moved 0.11 Å)"], "bonding": "shortest distance across 2.79 Å (V–Ti, the film's atom first); contacts within 1.17 times their covalent radii and 0.7 Å of both atoms' shortest: V–Ti 29.8 per nm² at 2.79–2.85 Å, V–In 9.9 per nm² at 2.84 Å", "structure": {"cell_A": [[5.909, 0.0, 0.0], [-2.955, 5.118, 0.0], [0.0, 0.0, 38.4]], "symbols": "N Ti Ti Ti In N Ti Ti Ti In N Ti Ti Ti In N Ti Ti Ti In N Ti Ti Ti In Al V C V Al V C V Al V C V Al V C V Al V C V Al V C V Al V C V Al V C V", "substrate_atoms": 25, "positions_from_the_learned_potential_A": [[0.0, 0.01, 7.43], [4.41, 0.87, 8.2], [2.96, 3.39, 8.2], [1.5, 0.87, 8.21], [0.0, 3.42, 8.31], [2.96, 1.71, 9.49], [1.48, 2.56, 10.71], [2.96, 0.0, 10.7], [-1.47, 2.56, 10.7], [0.0, 0.01, 10.74], [-0.0, 3.41, 11.9], [-1.48, 4.26, 13.11], [0.0, 1.71, 13.11], [1.48, 4.26, 13.11], [2.95, 1.71, 13.11], [2.95, 5.12, 14.3], [4.43, 0.85, 15.49], [2.96, 3.41, 15.49], [1.47, 0.85, 15.49], [0.0, 3.41, 15.52], [2.96, 1.7, 16.71], [1.51, 2.54, 17.94], [2.95, 0.03, 17.93], [4.4, 2.53, 17.94], [-2.95, 5.11, 17.87], [-1.47, 2.55, 30.97], [4.44, 0.85, 28.8], [2.96, 1.7, 27.7], [-1.47, 2.55, 26.61], [4.44, 0.84, 24.48], [-1.46, 2.55, 22.34], [2.97, 1.7, 21.25], [4.43, 0.85, 20.15], [0.01, 5.11, 30.97], [0.01, 3.4, 28.8], [-1.47, 4.26, 27.7], [0.01, 5.11, 26.61], [0.01, 3.4, 24.48], [0.01, 5.11, 22.34], [-1.47, 4.26, 21.25], [0.01, 3.4, 20.15], [1.49, 2.55, 30.97], [1.49, 0.85, 28.8], [0.01, 1.7, 27.7], [1.49, 2.55, 26.61], [1.49, 0.84, 24.48], [1.49, 2.55, 22.34], [0.01, 1.7, 21.25], [1.5, 0.85, 20.15], [-2.95, 5.11, 30.97], [2.96, 3.4, 28.8], [1.49, 4.26, 27.7], [-2.95, 5.11, 26.61], [2.97, 3.4, 24.48], [-2.94, 5.11, 22.35], [1.49, 4.26, 21.25], [2.97, 3.39, 20.15]], "relaxed_positions_A": [[0.0, 0.01, 7.43], [4.41, 0.87, 8.2], [2.96, 3.39, 8.2], [1.5, 0.87, 8.21], [0.0, 3.42, 8.31], [2.96, 1.71, 9.49], [1.48, 2.56, 10.71], [2.96, 0.0, 10.7], [-1.47, 2.56, 10.7], [0.0, 0.01, 10.74], [0.0, 3.41, 11.9], [-1.48, 4.26, 13.11], [0.0, 1.71, 13.11], [1.48, 4.26, 13.11], [2.95, 1.71, 13.11], [2.95, 5.12, 14.33], [4.42, 0.86, 15.51], [2.95, 3.4, 15.51], [1.48, 0.86, 15.51], [-0.0, 3.41, 15.56], [2.95, 1.7, 16.75], [1.52, 2.53, 17.97], [2.95, 0.05, 17.97], [4.39, 2.53, 17.97], [-2.95, 5.12, 17.94], [-1.47, 2.56, 31.02], [4.44, 0.85, 28.85], [2.96, 1.7, 27.75], [-1.47, 2.55, 26.66], [4.44, 0.85, 24.52], [-1.47, 2.55, 22.41], [2.96, 1.7, 21.3], [4.42, 0.86, 20.2], [0.0, 5.12, 31.02], [0.01, 3.41, 28.85], [-1.47, 4.26, 27.75], [0.0, 5.11, 26.66], [0.01, 3.41, 24.52], [0.01, 5.11, 22.41], [-1.47, 4.26, 21.3], [0.0, 3.41, 20.21], [1.48, 2.56, 31.02], [1.48, 0.85, 28.85], [0.0, 1.7, 27.75], [1.48, 2.55, 26.66], [1.48, 0.85, 24.52], [1.48, 2.55, 22.41], [0.0, 1.7, 21.3], [1.49, 0.86, 20.2], [-2.95, 5.12, 31.02], [2.96, 3.41, 28.85], [1.48, 4.26, 27.75], [-2.95, 5.11, 26.66], [2.96, 3.41, 24.52], [-2.95, 5.11, 22.4], [1.48, 4.26, 21.3], [2.96, 3.4, 20.2]], "largest_force_eV_per_A": 0.027}, "run_times": ["structure search with the learned potential PET-MAD and D3 (57 atoms): 167 s on 16 vCPUs (AMD EPYC).", "r²SCAN+rVV10 relaxation of a slab in our DFT code, 5 runs (25 to 57 atoms): 24 to 105 s each on 16 vCPUs (AMD EPYC, Intel Xeon).", "r²SCAN+rVV10 single point of a slab in our DFT code, 5 runs (25 to 57 atoms): 16 to 73 s each on 16 vCPUs (AMD EPYC)."]}